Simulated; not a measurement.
{"material": "amorphous Si₆₁Mg₃₉ oxide", "family": "silicate glasses and oxynitrides", "design": {"base": "Si", "second": "Mg", "second_percent": 39, "third": null, "third_percent": 0, "fourth": null, "fourth_percent": 0, "nitrogen": 0}, "nominal_atomic_percent": {"Mg": 14.94, "O": 61.69, "Si": 23.37}, "method": "The learned potential PET-MAD-S 1.6 cooled 6 melts of about 100 atoms (starting temperature 3700 to 4300 K) at 81 to 95 K/ps, with its pressure corrected to DFT's, to 45% of their starting temperature, and then to 300 K in a few ps. r²SCAN+rVV10 then relaxed each glass's atoms and volume at 0 K. Springs kept the hot anions from pairing. So fast a quench leaves more disorder than a real glass has, and the composition may really crystallise or unmix. VASP then calculated the cells in r²SCAN+rVV10 at one k-point, without spin. A cell counts as relaxed if no force is over 0.15 eV/Å. A learned potential proposes how the ions follow a strain or a field, and directions in which it slides are pinned. That can leave one cell's modulus a fifth too high. The moduli are Voigt's averages, an upper bound. Neighbours are counted within 1.32 times the cation's usual distance to its three nearest anions, and their means are over the cations. The mean bond length averages each kind of bond's median. The formation energy is from the elements' crystals and molecules, whose runs had their own cutoff and k-meshes, with no correction. The electrons' responses are plain r²SCAN's. The spectrum is of independent electrons on a finer mesh, with the empty bands raised by HSE06's shift. Tauc's line is fitted where α is 30,000 to 200,000 per cm, and no gap is given where it ends well below the cells' lowest transitions. The index is at 633 nm, from ε∞ in a finite field, with that spectrum's dispersion.", "check_against_measurements": {"summary": "Against measurements on dense films and bulk glasses of oxides and oxynitrides, this method's mean error, and its root-mean-square error in a change, were: density 1% low and 5% (45 cases); Young's modulus 18% low and 21% (29 cases); index 1% high and 3% (34 cases); dielectric constant κ 3% low and 37% (76 cases); Tauc gap 13% low and 23% (31 cases, and 1 with no value). Over amorphous materials of all sorts, they were 1% high and 2% for 50 bond lengths, and 1% high and 13% for 53 coordination numbers. No formation energy or thermal conductivity was compared.", "properties": {"density": {"bar": "met", "least_change_taken_as_resolved": "12%"}, "Young's modulus": {"bar": "missed, with an error in a change of 21% (23% among films), against a bar of 11% and 64% for predicting no change", "least_change_taken_as_resolved": "26%"}, "refractive index": {"bar": "missed, with an error in a change of 4.1% among films, against a bar of 3.5% and 19% for predicting no change", "least_change_taken_as_resolved": "7%"}, "dielectric constant κ": {"bar": "missed, with an error in a change of 37% (45% among films), against a bar of 15% and 90% for predicting no change", "least_change_taken_as_resolved": "57%"}, "Tauc gap": {"bar": "missed, with an error in a change of 23%, against a bar of 9% and 39% for predicting no change", "least_change_taken_as_resolved": "26%"}, "mean bond length": {"bar": "missed, with an error in a change of 2.7% among films, against a bar of 2% and 22% for predicting no change", "least_change_taken_as_resolved": "4%"}, "mean coordination number": {"bar": "missed, with an error in a change of 13% (15% among films), against a bar of 10% and 69% for predicting no change", "least_change_taken_as_resolved": "17%"}}}, "density_g_per_cm3": {"mean": 2.616, "standard_error": 0.045, "cells": 6}, "youngs_modulus_gpa": {"mean": 79.77, "standard_error": 3.611, "cells": 6}, "refractive_index": {"mean": 1.546, "standard_error": 0.01, "cells": 4}, "static_dielectric_constant": {"mean": 5.852, "standard_error": 0.134, "cells": 4}, "tauc_gap_ev": {"mean": 6.081, "standard_error": 0.114, "cells": 4}, "mean_coordination": {"mean": 4.26, "standard_error": 0.032, "cells": 6}, "mean_bond_length_angstrom": {"mean": 1.792, "standard_error": 0.004, "cells": 6}, "formation_energy_ev_per_atom": {"mean": -2.966, "standard_error": 0.003, "cells": 6}, "reuss_lower_bound_on_youngs_modulus_gpa": 64.173, "neighbours": {"Mg": {"O": {"number": 4.633, "median_distance_angstrom": 2.018}}, "O": {"Mg": {"number": 1.121, "median_distance_angstrom": 2.018}, "Si": {"number": 1.524, "median_distance_angstrom": 1.626}}, "Si": {"O": {"number": 4.021, "median_distance_angstrom": 1.626}}}, "spectrum": {"note": "Near and below the gap it includes the defect states that so fast a quench leaves.", "photon_energy_ev": [5.1, 5.6, 6.1, 6.6, 7.1, 7.6, 8.1, 8.6, 9.1], "epsilon_2": [0.001, 0.005, 0.019, 0.066, 0.15, 0.271, 0.434, 0.638, 0.833]}, "notes_on_the_results": {"remarks": ["HSE06's highest filled and lowest empty levels at Γ, which may be a defect's, lie 5.62, 5.20, 5.41, 5.72 eV apart in the cells. It puts the six levels on each side of the gap 1.13 eV further apart, on average, than r²SCAN does.", "Tauc's line is fitted to the cells' mean r²SCAN spectrum of independent electrons, raised by that much, where α is 30,000 to 200,000 cm⁻¹. α first reaches 10,000 cm⁻¹ at 6.50 eV and 100,000 cm⁻¹ at 8.15 eV.", "The cells' own indices are 1.569, 1.525, 1.535, 1.553, and those cells' mean density is 2.565 g/cm³."]}, "run_times": ["melt and quench on the learned potential PET-MAD-S 1.6 (with VASP's single points, to correct its pressure), 6 runs (99 to 102 atoms): 2,812 to 6,003 s each on 4 vCPUs (AMD EPYC, Intel Xeon).", "r²SCAN+rVV10 relaxation in VASP, 6 runs (99 to 102 atoms): 175 to 873 s each on 16 vCPUs (AMD EPYC, Intel Xeon).", "r²SCAN response to a field in VASP, 4 runs (99 to 102 atoms): 674 to 1,679 s each on 16 vCPUs (AMD EPYC, Intel Xeon).", "r²SCAN+rVV10 force constants in VASP, 4 runs (99 to 102 atoms): 388 to 684 s each on 16 vCPUs (AMD EPYC, Intel Xeon).", "r²SCAN+rVV10 elastic constants in VASP, 6 runs (99 to 102 atoms): 623 to 988 s each on 16 vCPUs (AMD EPYC, Intel Xeon).", "HSE06 levels in VASP, 4 runs (99 to 102 atoms): 75 to 143 s each on 16 vCPUs (AMD EPYC, Intel Xeon).", "r²SCAN optical spectrum in VASP, 4 runs (99 to 102 atoms): 360 to 747 s each on 16 vCPUs (AMD EPYC, Intel Xeon).", "r²SCAN response to a field in VASP (again, by damped steps, as the Born charges had missed their sum rule) (102 atoms): 1,156 s on 16 vCPUs (Intel Xeon)."]}